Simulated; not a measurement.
{"formula": "Ni5(TeO3)4Br2", "space_group": "C2/c", "property": "Bader charges", "method": {"name": "r²SCAN+U+rVV10 (U = 2.4 eV on Ni), with Bader's analysis of the density", "program": "our DFT code", "known_error": "In our tests on over 100 crystals, our DFT code's and VASP's mean charges of an element differed by 0.01 e in the median, and by about 0.3 e at most, in perchlorates, where our DFT code's match a calculation with all the electrons."}, "notes": ["Sites are numbered by element in the order of the structure's list, and are given only where an element's atoms differ by 0.05 e or more.", "A Bader charge is not an oxidation state: in a salt it's usually smaller, and in an alloy it also counts how the atoms share the space.", "Our own script averages the atoms' charges, and gives any maximum of the density on a bond between two like atoms of a non-metal or metalloid to those atoms.", "The values leave out spin–orbit coupling.", "The remaining notes are on the crystal's structure and ground state.", "In our tests on oxides of divalent Mn or Ni, the gap in r²SCAN with a U was mostly too narrow, by up to 1.8 eV.", "r²SCAN+U+rVV10 can choose the wrong magnetic order, or give one to a crystal that really has none."], "structure": {"cell": {"a": 20.033, "b": 5.234, "c": 16.198, "beta": 124.44}, "sites": [["Ni", "4e", 0, 0.2455, 0.25], ["Ni", "8f", 0.0095, 0.2184, 0.6225], ["Ni", "8f", 0.0859, 0.2152, 0.4701], ["Te", "8f", 0.1225, 0.3182, 0.1361], ["Te", "8f", 0.1449, 0.2853, 0.8794], ["Br", "8f", 0.2382, 0.3002, 0.5994], ["O", "8f", 0.0398, 0.1681, 0.1443], ["O", "8f", 0.0631, 0.4958, 0.3687], ["O", "8f", 0.0686, 0.379, 0.5685], ["O", "8f", 0.0753, 0.007, 0.8538], ["O", "8f", 0.0914, 0.1454, 0.017], ["O", "8f", 0.113, 0.3362, 0.7495]], "relaxed_in": "r²SCAN+U+rVV10 (U = 2.4 eV on Ni)", "starting_structure": "a measured one from the Crystallography Open Database"}, "values": {"mean_charges_e": {"Ni": 1.35, "Te": 2.33, "Br": -0.65, "O": -1.23}, "charges_of_unlike_sites_e": {"Ni1": 1.39, "Ni2": 1.37, "Ni3": 1.32}, "mean_basin_volumes_Å3": {"Ni": 9.4, "Te": 20.2, "Br": 34.6, "O": 12.8}}, "ground_state": {"method": "r²SCAN+U+rVV10", "program": "our DFT code", "energy_above_hull_meV_per_atom": 5, "magnetic_order": "antiferromagnetic"}, "run_times": {"this_property": ["Our DFT code, r²SCAN+U+rVV10 single point with Bader charges (46 atoms, 81 k-points, spin-polarised): 15 min on 16 vCPUs (Intel Xeon)."]}}